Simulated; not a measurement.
{"formula": "TlScSe2", "space_group": "P6_3/mmc", "property": "relaxed structure and formation energy", "method": {"name": "r²SCAN+rVV10", "program": "our DFT code"}, "notes": ["A learned potential took the relaxation's first steps, and DFT finished it. No distortion of lower symmetry was looked for, except any that an order of spins or orbitals brings, so the crystal may be unstable against one.", "The values with spin–orbit coupling rest on a further run, with no atom moved. All the others leave it out. In our tests on six compounds, our DFT code and VASP differed by 0.01 eV per atom on average in the coupling's effect on the formation energy.", "The hull is built from a list of measured and predicted phases of these elements, in the same method. Most of those were relaxed by a learned potential and then loosely by DFT, which in a few left the potential's cell as it was.", "In our tests the cohesive energies of 22 transition metals missed by 0.4 eV per atom on average, and a compound carries its elements' errors in proportion.", "Without spin–orbit coupling, which lowers free atoms of Tl, Pb, Bi and Po, the cohesive energy is too high.", "The formation energy is relative to hcp Tl, hcp Sc (ferromagnetic in r²SCAN+rVV10, unlike the real metal; the moments lower that metal by about 40 meV per Sc atom) and trigonal Se.", "Without spin–orbit coupling, a narrow gap in r²SCAN+rVV10 of a compound of Sb, Te, Hg or Tl can be too wide as well as too narrow.", "With spin–orbit coupling a gap in r²SCAN+rVV10 is usually too narrow, so it needn't be nearer the real one than the gap without."], "values": {"formation_energy_eV_per_atom": -1.458, "energy_above_hull_meV_per_atom": 0, "cohesive_energy_eV_per_atom": 4.45, "band_gap_eV": 0.87, "gap_is_direct": false, "least_direct_gap_eV": 1.46, "density_g_per_cm3": 6.61, "volume_Å3_per_atom": 25.57, "magnetic_order": "none", "formation_energy_with_spin_orbit_eV_per_atom": -1.421, "band_gap_with_spin_orbit_eV": 0.62, "least_direct_gap_with_spin_orbit_eV": 1.41, "dimensions_of_bonding": 3, "is_polar": false, "nearest_neighbours_Å": {"Sc–Se": 2.72, "Tl–Se": 3.25}, "neighbours": {"Tl": "6 Se at 3.25 Å [TlSe₆ trigonal prism]", "Sc": "6 Se at 2.72 Å [ScSe₆ octahedron]", "Se": "3 Sc at 2.72 Å and 3 Tl at 3.25 Å"}, "shortest_distances_of_other_pairs_Å": {"Tl–Tl": 3.92, "Sc–Sc": 3.92}, "lowest_mixture_of_other_formulas": [{"formula": "Tl3ScSe3", "space_group": "P2_1/m", "share_of_atoms": 0.583, "formation_energy_eV_per_atom": -1.009, "structure_is_from": "Alexandria"}, {"formula": "Sc2Se3", "space_group": "Fddd", "share_of_atoms": 0.417, "formation_energy_eV_per_atom": -1.976, "structure_is_from": "the Materials Project"}], "energy_above_that_mixture_meV_per_atom": -46}, "structure": {"cell": {"a": 3.918, "c": 15.387}, "sites": [["Tl", "2c", "1/3", "2/3", 0.25], ["Sc", "2a", 0, 0, 0], ["Se", "4f", "1/3", "2/3", 0.598]], "relaxed_in": "r²SCAN+rVV10", "before_relaxation": {"source": "a calculated one from the Alexandria database", "space_group": "P6_3/mmc", "cell": {"a": 3.964, "c": 15.52}, "sites": [["Tl", "2c", "1/3", "2/3", 0.25], ["Sc", "2a", 0, 0, 0], ["Se", "4f", "1/3", "2/3", 0.5974]]}}, "notes_on_the_results": {"notes": ["Through its 6 Se, Tl shares edges with 6 Tl and 6 Sc, and corners with 6 Sc. Through its 6 Se, Sc shares edges with 6 Tl and 6 Sc, and corners with 6 Tl.", "Another structure of this formula, one from the Materials Project in space group R-3m, lies 1 meV per atom above the crystal, which counts as a tie, and has nearly the same volume.", "The relaxed crystal is itself among the listed phases, one built by analogy with a form of TlScS₂.", "No moments survive from a start with parallel spins.", "The band gap is indirect, from Γ to K. The least direct gap lies at Γ."], "on_the_method": {"known_error": "On compounds with a large volume per atom in our tests, it missed measured formation enthalpies by 0.06 eV per atom and volumes by 1.7% on average. Its competing phases and elements may have used any of our builds. Put on one zero, their energies agreed within 0.13 meV per atom in nine of ten, but about one magnetic run in fifty ended in another state."}}, "run_times": {"relaxation_and_ground_state": ["The learned potential PET-MAD, first guess at the structure, which DFT may not use (8 atoms): 12 s on 4 vCPUs (Intel Xeon).", "Our DFT code, r²SCAN+rVV10 single point, 3 runs (8 atoms): from 11 s (98 k-points) to 17 s (400 k-points) on 4 vCPUs (Intel Xeon), summing to 45 s.", "Our DFT code, r²SCAN+rVV10 relaxation (8 atoms, 128 k-points, 6 steps): 23 s on 4 vCPUs (Intel Xeon).", "Our DFT code, r²SCAN+rVV10 relaxation (8 atoms, 300 k-points, 3 steps): 9 s on 16 vCPUs (Intel Xeon).", "Our DFT code, r²SCAN+rVV10 single point with band energies, 2 runs (8 atoms, 128 k-points): 12 s (bands at 18 k-points) and 23 s (bands at 79 k-points) on 4 vCPUs (Intel Xeon).", "Our DFT code, r²SCAN+rVV10+SOC single point with band energies, 2 runs (8 atoms, 98 k-points): 5 s (bands at 11 k-points) and 8 s (with a search for the band edges over many further k-points) on 16 vCPUs.", "Together these used 14 vCPU-minutes."]}}